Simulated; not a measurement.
{"compound": "Fe(C9H12Br)2", "formula": "C18H24Br2Fe", "g_per_mol": 456.0, "ligands_with_charges_guessed_from_their_bond_lengths": {"C9H12Br": "CC(C)(C)[c-]1ccc(Br)c1, bound by 5 C"}, "crystal": "The start is a measured structure (at 143 K, Petrov et al., 2015, doi:10.1021/acs.inorgchem.5b01064; COD 4343389). As it's used here, it's in P2_1/c and is made of molecules, with 4 C18H24Br2Fe in a primitive cell.", "method": "Plane-wave PAW DFT in VASP 6.6.1, at 520 eV, without spin–orbit coupling. rev-vdW-DF2 relaxed the crystal, with its cell and in its starting symmetry unless a mode at Γ proved clearly unstable, and the free molecule. r²SCAN-D4, r²SCAN+rVV10 and, in all but the dearest crystals, PBE0-D4 are single points on those structures. The compound is taken to stay this crystal and to evaporate whole: melting, other crystal forms, the loss of a ligand and decomposition weren't calculated, so a value doesn't show that it can be sublimed. Each molecule is in a cube that keeps it over 9 Å from its images, with a dipole correction. The crystal's k-mesh is 2×2×1 for its energies, in a primitive cell of 8.8×10.7×18.9 Å, and repeats over at least 10.5 Å for its relaxation. PBE0's exact exchange is cut off at 7 Å in both phases. No larger or smaller molecule was tried in the vapour. Its vibrations weren't calculated, so it has no vapour pressure, and the crystal's stability is untested.", "known_errors": ["In a check against measurements, rev-vdW-DF2 met our marks for enthalpies and temperatures, but missed our mark for changes between like compounds. They're mostly halides, carbonyls, cyclopentadienyls and β-diketonates, with no amide or alkoxide. Some vibrations, single points and gases' shapes were redone after its first scores.", "On 69 measured crystals the enthalpy's mean error was 13% in rev-vdW-DF2, 13% in r²SCAN-D4, 19% in r²SCAN+rVV10 and 11% in PBE0-D4, with biases of +8%, +3%, +17% and +3%. Part of that is the measurements', as two of one compound differ by 13% on average, in the 39 that have several. In rev-vdW-DF2 the change between 92 like pairs was off by 14 kJ/mol (81% of its mean size), with the right sign in 40 of the 53 changes of 10 kJ/mol or more.", "On 29, the kelvins at which a measured pressure is reached were off by 8%, 12%, 8% and 12%, in that order of methods, and the pressures by a mean 1.0, 1.6, 1.0 and 1.7 powers of ten. For the 16 metal-organics, hypothetical packings included, log10 of the calculated pressure over the measured one averaged +1.2, +1.9, +0.1 and +2.4, and 9 M(acac)3's entropies of sublimation were 12 to 20% too high, which r²SCAN+rVV10's high enthalpies offset.", "Hypothetical packings were off by 24% in 25 enthalpies and 15% in 6 temperatures, in rev-vdW-DF2. The worst temperature, ZrBr4's, was off by -44%.", "A second DFT program, our DFT code, repeated 44 early crystals' static energies on the same structures. It differed by a mean 1.5% in r²SCAN+rVV10, but was always lower in rev-vdW-DF2: by 4 to 7% for compounds with carbon, and by up to 18% for halides.", "In small crystals, 680 eV (six tested) or finer grids (five) moved the static energies by 0.6% at most. Another 3 Å on the least vacuum and the mesh's least repeat (eleven) moved them by up to 0.3%, or 2% in SbI3. A larger cell for the vibrations moved six crystals' entropies by up to 1.6%, and their lowest optical modes by up to 7%, but in 39 whose first cell had forces of over 0.04 eV/Å it moved the entropy by up to 6%, and in 17 of those a low mode by 10 to 58%. ", "For a random 30 early molecules of over 35 atoms, a longer search of the gas's shapes, from another seed, gained at most 0.6 kJ/mol (0.3% of the static energy). "], "spin": {"net_unpaired_electrons": "0", "about": "No other spin of the crystal's own molecule was calculated."}, "sublimation": [{"change": "Fe(C9H12Br)2, crystal → Fe(C9H12Br)2, gas", "static_energy_kJ_per_mol": {"rev-vdW-DF2": 121.3, "r²SCAN-D4": 104.0, "r²SCAN+rVV10": 125.0, "PBE0-D4": 101.8, "range": "23.2 kJ/mol, 21% of their mean size"}, "enthalpy_at_298_K_kJ_per_mol_guessed_as_2RT_less": {"rev-vdW-DF2": 116.3, "r²SCAN-D4": 99.0, "r²SCAN+rVV10": 120.0, "PBE0-D4": 96.8, "range": "23.2 kJ/mol, 21% of their mean size"}}], "parts_of_the_first_static_energy_kJ_per_mol": {"parting_the_rigid_molecules_in_rev-vdW-DF2": 123.4, "their_relaxing_in_the_gas_in_rev-vdW-DF2": -2.1, "the_D4_term_of_r²SCAN-D4": 71.5, "the_D4_term_of_PBE0-D4": 117.5}, "in_rev-vdW-DF2": {"mean_bonds_Å": {"measured": {"Fe–C": 2.054}, "relaxed_crystal": {"Fe–C": 2.038}, "gas": {"Fe–C": 2.035}}, "crystal": {"density_g_per_cm3": 1.714, "short_contacts_between_molecules_Å": {"C···H": 2.69, "Br···H": 2.89, "H···H": 2.25}, "space_group": "P2_1/c", "hall_symbol": "-P 2ybc", "cell_Å_and_degrees": [10.668, 8.841, 20.376, 90.0, 113.085, 90.0], "fractional_sites": "Br 0.5573 0.2438 0.8671; Br 0.8465 0.6719 0.8398; Fe 0.8236 0.2762 0.8046; C 0.1452 0.3688 0.9668; C 0.1650 0.0924 0.9983; C 0.1929 0.1771 0.8877; C 0.4853 0.2047 0.6519; C 0.6704 0.0675 0.6289; C 0.5810 0.3128 0.5674; C 0.1159 0.2076 0.9363; C 0.6153 0.2233 0.6375; C 0.7554 0.0738 0.8254; C 0.9302 0.4218 0.7689; C 0.8998 0.0688 0.8446; C 0.8670 0.3074 0.7164; C 0.8573 0.2619 0.9100; C 0.6952 0.4316 0.7376; C 0.7306 0.1937 0.8659; C 0.8231 0.4974 0.7814; C 0.9638 0.1842 0.8969; C 0.7216 0.3130 0.6965; H 0.1000 0.4542 0.9247; H 0.2560 0.3887 0.9920; H 0.1036 0.3864 0.0079; H 0.1460 0.9755 0.9779; H 0.1112 0.1083 0.0342; H 0.2752 0.1050 0.0298; H 0.3034 0.1924 0.9181; H 0.1606 0.2540 0.8415; H 0.1774 0.0603 0.8673; H 0.4367 0.3146 0.6520; H 0.5067 0.1501 0.7037; H 0.4106 0.1343 0.6102; H 0.6978 0.9987 0.6777; H 0.7609 0.0784 0.6159; H 0.5925 0.0054 0.5847; H 0.6718 0.3265 0.5547; H 0.5413 0.4263 0.5711; H 0.5032 0.2518 0.5227; H 0.6790 0.0006 0.7875; H 0.0383 0.4475 0.7944; H 0.9523 0.9919 0.8222; H 0.9214 0.2287 0.6959; H 0.8687 0.3575 0.9456; H 0.5967 0.4654 0.7369"}, "gas": {"Fe(C9H12Br)2": {"search": "The learned potential OrbMol-v2 relaxed 24 shaken starts, with any groups turned, and no other isomer tried. DFT relaxed the shape that it has in the crystal's start, and the potential's lowest. They ended within 0.3 kJ/mol. One ring was then turned halfway to its next atom and it was relaxed again, which gained under 0.3 kJ/mol, if anything.", "ligand_atoms_at_bonding_distance": "Fe has 10 C", "dipole_D": 2.85, "structure_Å": "Br 2.526 1.710 0.480; Br -1.888 0.993 2.233; Fe -0.105 -0.446 -0.447; C -2.928 1.715 -1.812; C -1.640 1.924 -3.953; C -2.581 -0.298 -3.271; C 2.746 -2.486 1.039; C 1.622 -3.765 -0.806; C 1.084 -4.280 1.589; C -1.945 1.001 -2.752; C 1.436 -3.153 0.592; C 1.517 -0.115 -1.633; C -1.837 -1.238 0.275; C 0.341 -0.276 -2.434; C -0.945 -2.282 -0.133; C -0.036 1.507 -1.005; C 0.148 -1.032 1.481; C 1.271 0.985 -0.751; C -1.150 -0.470 1.268; C -0.626 0.724 -2.058; C 0.285 -2.167 0.609; H -3.131 1.120 -0.910; H -3.882 1.894 -2.333; H -2.538 2.693 -1.490; H -0.946 1.439 -4.657; H -1.181 2.866 -3.615; H -2.569 2.167 -4.494; H -3.532 -0.072 -3.780; H -2.788 -0.999 -2.449; H -1.930 -0.806 -3.999; H 2.675 -2.112 2.073; H 3.009 -1.636 0.392; H 3.569 -3.216 1.006; H 1.846 -2.990 -1.554; H 0.722 -4.308 -1.133; H 2.456 -4.484 -0.792; H 0.155 -4.791 1.293; H 0.942 -3.875 2.603; H 1.894 -5.027 1.624; H 2.429 -0.705 -1.678; H -2.844 -1.055 -0.088; H 0.199 -1.046 -3.189; H -1.160 -3.026 -0.897; H -0.500 2.322 -0.455; H 0.900 -0.628 2.155"}}}, "run_times": ["r²SCAN single point on a molecule, to choose its spin, in VASP (45 atoms): 75 s on 16 vCPUs (AMD EPYC).", "rev-vdW-DF2 relaxation of a crystal and its cell in VASP (180 atoms): 2,110 s on 16 vCPUs (AMD EPYC).", "single points on a crystal, up to r²SCAN+rVV10, in VASP (180 atoms): 1,045 s on 16 vCPUs (AMD EPYC).", "single points on a crystal, up to PBE0, in VASP (180 atoms): 4,572 s on 32 vCPUs (AMD EPYC).", "rev-vdW-DF2 single point on a molecule in its crystal's shape, in VASP (45 atoms): 174 s on 16 vCPUs (AMD EPYC).", "a search of a molecule's shapes, with the learned potential OrbMol-v2 (45 atoms): 187 s on 8 vCPUs (AMD EPYC).", "rev-vdW-DF2 relaxation of a molecule in VASP, 3 runs (45 atoms): 721 to 1,490 s each on 16 vCPUs (AMD EPYC, Intel Xeon).", "single points on a molecule, up to r²SCAN+rVV10, in VASP (45 atoms): 467 s on 16 vCPUs (AMD EPYC).", "single points on a molecule, up to PBE0, in VASP (45 atoms): 331 s on 16 vCPUs (AMD EPYC)."]}